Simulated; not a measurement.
{"formula": "RhSn4", "space_group": "Ccce", "property": "electric field gradients and quadrupole couplings", "method": {"name": "r²SCAN", "program": "dft", "known_error": "In our tests on 74 crystals, 83 quadrupole couplings of various elements lay typically 10% from the measured ones, and within 25% four times in five, though small ones can be far off."}, "notes": ["The gradients are for atoms at rest. Vzz is the tensor's principal value of largest size.", "Spin–orbit coupling is left out, which can move the gradients at and beside Sn. In our tests it moved some heavy elements' by next to nothing, and Bi's in Bi₂Se₃ by over half.", "The remaining notes are on the crystal's structure and ground state.", "r²SCAN puts grey tin, the reference for Sn, about 0.1 eV per atom too far below white tin, the metal (against the real difference in Mehl et al., arXiv:2010.07168). So a metal's formation energy can be about 0.1 eV too high for each Sn atom, as our fit to measured intermetallics also finds, with a wide scatter. That changes its energy above the hull only where elemental Sn is a competing phase."], "caution": "Some of these results are doubtful; see the notes after them.", "structure": {"origin_choice": 2, "cell": {"a": 6.309, "b": 11.713, "c": 6.29}, "sites": [["Rh", "4a", 0, 0.25, 0.25], ["Sn", "16i", 0.1821, 0.1223, 0.5695]], "relaxed_in": "r²SCAN", "starting_structure": "a calculated one from the Open Quantum Materials Database"}, "values": {"sites": {"Rh": {"Vzz_1e21_V_per_m2": 1.63, "asymmetry": 0.38, "Vzz_axis": "along b"}, "Sn": {"Vzz_1e21_V_per_m2": 11.0, "asymmetry": 0.73}}}, "ground_state": {"method": "r²SCAN", "program": "dft", "energy_above_hull_meV_per_atom": 41, "magnetic_order": "none"}, "notes_on_the_results": {"notes": ["At Rh, a coarser mesh of k-points changes the gradient by 6%.", "By Löwdin's projections, Rh's d orbitals hold 8.48 electrons, and dxy + dx²−y² − (dxz + dyz)/2 − dz² is −0.03, with z along the axis of Vzz. These counts move charge from anions to cations, so they compare only between sites with like neighbours, and to about 0.03 electron. A positive imbalance makes Vzz more positive, but uneven p orbitals, which aren't counted, often outweigh it.", "At Sn, a coarser mesh of k-points may change the gradient by up to a quarter, or by 0.04 × 10²¹ V/m² where it is small.", "The remaining notes are on the crystal's structure and ground state.", "Another structure of this formula, one from the Materials Project in space group P3_121, lies 16 meV per atom below the crystal."]}, "run_times": {"this_property": ["r²SCAN single point with electric field gradients, 2 runs (10 atoms): 18 s (800 k-points) and 40 s (1,800 k-points) on 16 vCPUs (Intel Xeon).", "r²SCAN single point (10 atoms, 448 k-points): 63 s on 4 vCPUs (Intel Xeon).", "Together these used 20 vCPU-minutes."]}}